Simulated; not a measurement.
{"formula": "SrPo", "space_group": "Fm-3m", "property": "lattice thermal conductivity", "of": {"temperature_K": 300}, "method": {"name": "the phonons' Boltzmann equation with three-phonon, four-phonon and isotope scattering, and wave-like tunnelling between branches, on forces from r²SCAN+rVV10", "program": "The DFT code, phono3py 4.13 and FourPhonon 1.3, with our own scripts for the force constants", "known_error": "In our test of r²SCAN near 300 K on 44 crystals that are bonded in three dimensions, it lay typically 13% above single crystals' measured values and 50% above polycrystals', and one in ten was off by a factor of 2."}, "notes": ["The conductivity is a mean over directions, for the perfect lattice as it is at 0 K, whether or not that survives to this temperature.", "The force constants were fitted to the forces in 72 randomly displaced supercells, with Born charges found by perturbation theory with r²SCAN.", "The strongest bonds set the cubic forces' share, which says little of a loosely held atom.", "The carriers' medians are weighted by the heat that each mode carries, and that of the free path needn't be the product of the other two. These medians follow whichever modes still carry the heat, so more scattering can raise them.", "Branches are counted from the lowest at each wavevector.", "The phonons' mesh has 9,261 wavevectors, and a listed mode's share of the heat is that of all its equivalent wavevectors together. The modes nearest Γ also stand for the longer waves that the mesh misses, so their shares, and those of the lowest frequencies, depend on the mesh.", "Tunnelling between branches is in the conductivity, and is left out of the shares of the heat and of the medians.", "The grains' walls are taken to scatter every phonon.", "Po is taken as one isotope, and the defects that radioactive decay leaves in a real crystal, which lower its conductivity, are left out.", "Wavevectors q are in the reciprocal axes of the conventional cell.", "The vibrations are calculated without spin–orbit coupling, which can shift them with such heavy atoms.", "The remaining notes are on the crystal's structure and ground state.", "Rough estimates, from structures that learned potentials relaxed, put some other structures of this formula higher, and DFT didn't calculate them.", "Nearly all the compounds of Po from which the hull is built are copies of like elements' compounds, so a missing competing phase is likelier than usual.", "Without spin–orbit coupling, the gap in r²SCAN+rVV10 of a compound of Pb, Bi or Po can be far wider than the real one, as it is in PbTe and Bi₂Te₃.", "With spin–orbit coupling a gap in r²SCAN+rVV10 is usually too narrow, so it needn't be nearer the real one than the gap without."], "structure": {"cell": {"a": 6.811}, "sites": [["Sr", "4a", 0, 0, 0], ["Po", "4b", 0.5, 0.5, 0.5]], "relaxed_in": "r²SCAN+rVV10", "starting_structure": "a measured one from the Crystallography Open Database"}, "values": {"conductivity_W_per_m_K": 7.3, "isotopically_pure_conductivity_W_per_m_K": 7.3, "conductivity_in_100_nm_grains_W_per_m_K": 4.7, "frequency_below_which_heat_is_carried_in_100_nm_grains_cm-1": {"50%": 49, "90%": 71}, "percent_of_heat_by_the_lowest_three_branches_in_100_nm_grains": 93, "lattice_thermal_diffusivity_mm2_per_s": 7.0, "isochoric_heat_capacity_MJ_per_m3_K": 1.03, "heat_carriers": {"median_free_path_nm": 33, "median_speed_km_per_s": 1.5, "median_lifetime_ps": 20, "percent_of_heat_capacity_that_carries_half_the_heat": 8.6}, "frequency_below_which_heat_is_carried_cm-1": {"50%": 44, "90%": 67}, "percent_of_heat_by_frequency_cm-1": {"0 to 10": 6, "10 to 20": 12, "20 to 30": 12, "30 to 40": 14, "40 to 50": 21, "50 to 60": 18, "60 to 70": 11, "70 to 80": 3, "over 80": 5}, "percent_of_heat_by_branch": {"1": 38, "2": 31, "3": 26, "4": 2, "5": 2, "6": 1}, "modes_that_carry_the_most_heat": [{"branch": 3, "at": "q = (1/21, 1/21, 1/21)", "equivalent_wavevectors": 8, "frequency_cm-1": 12, "speed_km_per_s": 2.8, "lifetime_ps": 530, "percent_of_heat": 4.8}, {"branch": 1, "at": "q = (2/21, 2/21, 0)", "equivalent_wavevectors": 12, "frequency_cm-1": 10, "speed_km_per_s": 1.5, "lifetime_ps": 620, "percent_of_heat": 1.7}, {"branch": 2, "at": "q = (2/21, 0, 0)", "equivalent_wavevectors": 6, "frequency_cm-1": 7, "speed_km_per_s": 1.5, "lifetime_ps": 1000, "percent_of_heat": 1.7}, {"branch": 1, "at": "q = (2/21, 0, 0)", "equivalent_wavevectors": 6, "frequency_cm-1": 7, "speed_km_per_s": 1.5, "lifetime_ps": 1000, "percent_of_heat": 1.7}, {"branch": 1, "at": "q = (4/21, 2/21, 0)", "equivalent_wavevectors": 24, "frequency_cm-1": 15, "speed_km_per_s": 1.4, "lifetime_ps": 340, "percent_of_heat": 1.4}, {"branch": 3, "at": "q = (2/21, 2/21, 2/21)", "equivalent_wavevectors": 8, "frequency_cm-1": 23, "speed_km_per_s": 2.8, "lifetime_ps": 200, "percent_of_heat": 1.2}, {"branch": 1, "at": "q = (5/21, 1/7, 1/21)", "equivalent_wavevectors": 48, "frequency_cm-1": 21, "speed_km_per_s": 1.7, "lifetime_ps": 72, "percent_of_heat": 0.8}, {"branch": 1, "at": "q = (2/7, 2/21, 0)", "equivalent_wavevectors": 24, "frequency_cm-1": 21, "speed_km_per_s": 1.2, "lifetime_ps": 220, "percent_of_heat": 0.7}], "heat_capacity_weighted_anharmonic_linewidth_percent_of_frequency": 1.1, "cubic_forces_at_classical_thermal_displacements_percent_of_harmonic": 20, "four_phonon_percent_of_heat_carrying_phonons_scattering": 14, "tunnelling_percent_of_conductivity": 1}, "ground_state": {"method": "r²SCAN+rVV10", "program": "dft", "energy_above_hull_meV_per_atom": 0, "magnetic_order": "none"}, "notes_on_the_results": {"notes": ["The conductivity would be 22% higher without four-phonon scattering, and 3% lower in the relaxation-time approximation.", "Our own correction for the longest sound waves, which phono3py's mesh samples poorly, gives 4% of the conductivity.", "By the fitted force constants, the lowest optical mode at Γ is 107 cm⁻¹, with 70% of its kinetic energy on Sr and 30% on Po; and the lowest mode of the waves that double the cell, at X, is 38 cm⁻¹, moving the atoms mostly across the wavevector, with 73% of its kinetic energy on Po and 27% on Sr. Under 40 cm⁻¹ the fit can be off by tens of cm⁻¹, and can hide a weak instability. A mode can be low because its atoms are heavy, so these shares needn't show which atom is held most loosely.", "A separate calculation of its harmonic spectrum, by frozen waves, found no imaginary mode at its own wavevectors."]}, "run_times": {"this_property": ["Drawing of randomly displaced supercells: 1 s on 4 vCPUs (AMD EPYC).", "r²SCAN+rVV10 single point, 48 runs: from 23 s (18 atoms, 16 k-points) to 64 s (30 atoms, 20 k-points) on 16 vCPUs (AMD EPYC), summing to 29 min.", "r²SCAN+rVV10 single point, 28 runs: from 53 s (16 atoms, 8 k-points) to 2.2 min (32 atoms, 4 k-points) on 4 vCPUs (AMD EPYC), summing to 41 min.", "r²SCAN DFPT permittivity and Born charges with their ground state (2 atoms, 6×6×6 k-mesh, 6×6×6 k-mesh for the field's response in a reduced basis, 10×10×10 k-mesh for the sum of the electric susceptibility): 27 s on 4 vCPUs (AMD EPYC).", "phono3py and FourPhonon, phonon Boltzmann transport with three-phonon scattering and randomly sampled four-phonon processes, after a fit of force constants to given forces (2 atoms, 9,261 three-phonon q-points): 75 s on 16 vCPUs (Intel Xeon).", "Together these used 11 vCPU-hours."]}}